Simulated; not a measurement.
{"series": "Loss of L from AuMe3L as a neutral molecule, in the gas", "what_changes": "the ligand L", "about": "These values are gathered from the members' own records, and the series may have further members that aren't given here. A pair of members is compared in the methods that have both. The methods disagree on it if two put it in opposite orders, each by more than any stated margin, and it's otherwise too close to tell if one is within that margin. Signs are counted likewise. A percentage is null where the mean size is within the margin. Agreement between methods doesn't show that they're right.", "quantities": [{"quantity": "the reaction's enthalpy at 298 K, in kJ/mol", "methods_and_checks": ["Single points, in Gaussian bases, on PBE0-D3(BJ) structures, with shared vibrational and spin–orbit terms. CCSD(T) is in a triple-zeta basis, with MP2's correction to quadruple zeta. A member may never have been made. The check that follows covers only the members that are marked as within it. On 25 measured binding enthalpies of neutral ligands (mostly CO on transition metals, and amines and ethers on group 13), ωB97M-V is off by a mean of 13 kJ/mol (12%), and misses the marks that were set beforehand."], "members": [{"member": "AuMe3(C2H4) (L = C2H4, ethylene)", "note": "It's within the check.", "ωB97M-V": 79.9, "PBE0-D3(BJ)": 80.6, "r²SCAN-D4": 81.6, "ωB97M(2)": 86.3, "CCSD(T)": 74.8}, {"member": "AuMe3(vtms) (L = vtms, vinyltrimethylsilane)", "note": "It's within the check.", "ωB97M-V": 89.9, "PBE0-D3(BJ)": 88.6, "r²SCAN-D4": 88.4, "ωB97M(2)": 97.2, "CCSD(T)": 86.0}, {"member": "AuMe3(C2Me2) (L = C2Me2, 2-butyne)", "note": "It's within the check.", "ωB97M-V": 87.9, "PBE0-D3(BJ)": 86.4, "r²SCAN-D4": 90.0, "ωB97M(2)": 93.6, "CCSD(T)": 84.3}, {"member": "AuMe3(CO) (L = CO, carbonyl)", "note": "It's within the check.", "ωB97M-V": 93.4, "PBE0-D3(BJ)": 108.8, "r²SCAN-D4": 116.7, "ωB97M(2)": 101.2, "CCSD(T)": 89.8}, {"member": "AuMe3(N2) (L = N2, dinitrogen)", "note": "It's within the check.", "ωB97M-V": 28.2, "PBE0-D3(BJ)": 32.3, "r²SCAN-D4": 37.8, "ωB97M(2)": 34.3, "CCSD(T)": 26.0}, {"member": "AuMe3(CNMe) (L = CNMe, methyl isocyanide)", "note": "It's within the check.", "ωB97M-V": 133.0, "PBE0-D3(BJ)": 144.0, "r²SCAN-D4": 146.3, "ωB97M(2)": 143.4, "CCSD(T)": 133.3}, {"member": "AuMe3(PF3) (L = PF3, trifluorophosphine)", "note": "It's within the check.", "ωB97M-V": 107.5, "PBE0-D3(BJ)": 115.6, "r²SCAN-D4": 121.1, "ωB97M(2)": 114.2, "CCSD(T)": 106.2}, {"member": "AuMe3(PH3) (L = PH3, phosphine)", "note": "It's within the check.", "ωB97M-V": 115.5, "PBE0-D3(BJ)": 121.7, "r²SCAN-D4": 119.9, "ωB97M(2)": 122.4, "CCSD(T)": 112.9}, {"member": "AuMe3(PMe3) (L = PMe3, trimethylphosphine)", "note": "It's within the check.", "ωB97M-V": 176.2, "PBE0-D3(BJ)": 181.9, "r²SCAN-D4": 178.9, "ωB97M(2)": 183.5, "CCSD(T)": 173.2}, {"member": "AuMe3(PEt3) (L = PEt3, triethylphosphine)", "note": "It's within the check.", "ωB97M-V": 185.5, "PBE0-D3(BJ)": 190.6, "r²SCAN-D4": 185.9, "ωB97M(2)": 192.5, "CCSD(T)": 182.0}, {"member": "AuMe3(NH3) (L = NH3, ammine)", "note": "It's within the check.", "ωB97M-V": 112.5, "PBE0-D3(BJ)": 111.7, "r²SCAN-D4": 112.2, "ωB97M(2)": 117.2, "CCSD(T)": 109.9}, {"member": "AuMe3(NMe3) (L = NMe3, trimethylamine)", "note": "It's within the check.", "ωB97M-V": 119.5, "PBE0-D3(BJ)": 111.9, "r²SCAN-D4": 114.9, "ωB97M(2)": 129.1, "CCSD(T)": 124.3}, {"member": "AuMe3(py) (L = py, pyridine)", "note": "It's within the check.", "ωB97M-V": 123.4, "PBE0-D3(BJ)": 121.7, "r²SCAN-D4": 124.5, "ωB97M(2)": 133.1, "CCSD(T)": 125.8}, {"member": "AuMe3(NCMe) (L = NCMe, acetonitrile)", "note": "It's within the check. ", "ωB97M-V": 82.4, "PBE0-D3(BJ)": 84.1, "r²SCAN-D4": 86.5, "ωB97M(2)": 89.7, "CCSD(T)": 80.8}, {"member": "AuMe3(OH2) (L = OH2, aqua)", "note": "It's within the check.", "ωB97M-V": 65.1, "PBE0-D3(BJ)": 60.2, "r²SCAN-D4": 66.2, "ωB97M(2)": 67.0, "CCSD(T)": 59.8}, {"member": "AuMe3(thf) (L = thf, tetrahydrofuran)", "note": "It's within the check.", "ωB97M-V": 81.9, "PBE0-D3(BJ)": 73.9, "r²SCAN-D4": 80.4, "ωB97M(2)": 87.5, "CCSD(T)": 81.5}, {"member": "AuMe3(SMe2) (L = SMe2, dimethyl sulfide)", "note": "It's within the check.", "ωB97M-V": 118.3, "PBE0-D3(BJ)": 120.7, "r²SCAN-D4": 120.6, "ωB97M(2)": 125.5, "CCSD(T)": 116.9}], "agreement": {"margin": 4.0, "all methods": {"on_each_member's_sign": {"agree": 17, "disagree": 0}, "on_each_pair's_order": {"agree": 111, "disagree": 6, "too_close_to_tell": 19}}, "PBE0-D3(BJ) against ωB97M-V": {"on_each_member's_sign": {"agree": 17, "disagree": 0}, "on_each_pair's_order": {"agree": 118, "disagree": 0, "too_close_to_tell": 18}, "mean_difference": 2.04, "mean_absolute_difference_as_percent_of_the_mean_size": 4.8, "mean_absolute_difference_in_changes_between_members_as_percent_of_their_mean_size": 17.2}, "r²SCAN-D4 against ωB97M-V": {"on_each_member's_sign": {"agree": 17, "disagree": 0}, "on_each_pair's_order": {"agree": 113, "disagree": 3, "too_close_to_tell": 20}, "mean_difference": 4.22, "mean_absolute_difference_as_percent_of_the_mean_size": 4.9, "mean_absolute_difference_in_changes_between_members_as_percent_of_their_mean_size": 17.3}, "ωB97M(2) against ωB97M-V": {"on_each_member's_sign": {"agree": 17, "disagree": 0}, "on_each_pair's_order": {"agree": 124, "disagree": 0, "too_close_to_tell": 12}, "mean_difference": 6.92, "mean_absolute_difference_as_percent_of_the_mean_size": 6.5, "mean_absolute_difference_in_changes_between_members_as_percent_of_their_mean_size": 5.1}, "CCSD(T) against ωB97M-V": {"on_each_member's_sign": {"agree": 17, "disagree": 0}, "on_each_pair's_order": {"agree": 123, "disagree": 0, "too_close_to_tell": 13}, "mean_difference": -1.92, "mean_absolute_difference_as_percent_of_the_mean_size": 2.6, "mean_absolute_difference_in_changes_between_members_as_percent_of_their_mean_size": 6.7}}}, {"quantity": "the length of the bond that breaks, in Å", "methods_and_checks": ["Relaxed in PBE0-D3(BJ), in the DFT code. On 33 measured gas-phase bond lengths, PBE0-D3(BJ) is off by a mean of 0.009 Å (0.5%), and passes the marks that were set beforehand."], "members": [{"member": "AuMe3(CO) (L = CO, carbonyl)", "PBE0-D3(BJ)": 1.972}, {"member": "AuMe3(N2) (L = N2, dinitrogen)", "PBE0-D3(BJ)": 2.133}, {"member": "AuMe3(CNMe) (L = CNMe, methyl isocyanide)", "PBE0-D3(BJ)": 1.998}, {"member": "AuMe3(PF3) (L = PF3, trifluorophosphine)", "PBE0-D3(BJ)": 2.263}, {"member": "AuMe3(PH3) (L = PH3, phosphine)", "PBE0-D3(BJ)": 2.32}, {"member": "AuMe3(PMe3) (L = PMe3, trimethylphosphine)", "PBE0-D3(BJ)": 2.329}, {"member": "AuMe3(PEt3) (L = PEt3, triethylphosphine)", "PBE0-D3(BJ)": 2.337}, {"member": "AuMe3(NH3) (L = NH3, ammine)", "PBE0-D3(BJ)": 2.175}, {"member": "AuMe3(NMe3) (L = NMe3, trimethylamine)", "PBE0-D3(BJ)": 2.253}, {"member": "AuMe3(py) (L = py, pyridine)", "PBE0-D3(BJ)": 2.153}, {"member": "AuMe3(NCMe) (L = NCMe, acetonitrile)", "PBE0-D3(BJ)": 2.092}, {"member": "AuMe3(OH2) (L = OH2, aqua)", "PBE0-D3(BJ)": 2.24}, {"member": "AuMe3(thf) (L = thf, tetrahydrofuran)", "PBE0-D3(BJ)": 2.222}, {"member": "AuMe3(SMe2) (L = SMe2, dimethyl sulfide)", "PBE0-D3(BJ)": 2.4}]}]}